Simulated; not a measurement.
{"formula": "CaMgTi2O6", "space_group": "R3", "property": "band gap", "method": {"name": "HSE06, without phonons or spin–orbit coupling, but for the values that name the coupling", "program": "dft"}, "notes": ["HSE06's band edges were sought on its k-mesh, at points where the ground state's bands lie at or near their edges, and where its own levels pointed to a narrower gap. So a place that symmetry doesn't fix is usually taken from those bands, and is only rough.", "Coordinates of k are in the reciprocal axes of the conventional cell."], "structure": {"cell": {"a": 5.182, "c": 14.279}, "sites": [["Ca", "3a", 0, 0, 0], ["Mg", "3a", 0, 0, 0.2767], ["Ti", "3a", 0, 0, 0.487], ["Ti", "3a", 0, 0, 0.7812], ["O", "9b", 0.0156, 0.4181, 0.0527], ["O", "9b", 0.0248, 0.6805, 0.5417]], "relaxed_in": "r²SCAN", "starting_structure": "a calculated one, made by putting other elements into a structure from the Materials Project or the Crystallography Open Database and relaxing it with the learned potential PET-OMat"}, "values": {"band_gap_eV": 5.26, "gap_type": "indirect, but nearly direct", "valence_top_at": "zone-boundary point k = (0, 0.5, 1)", "conduction_bottom_at": "near k = (0.48, −0.03, 0.05)", "least_direct_gap_eV": 5.28, "least_direct_gap_at": "zone-boundary point k = (0.5, 0, 0.5)", "band_gap_with_spin_orbit_eV": 5.26}, "ground_state": {"method": "r²SCAN", "program": "dft", "energy_above_hull_meV_per_atom": 33, "band_gap_eV": 4.0, "magnetic_order": "none"}, "notes_on_the_results": {"notes": ["Spin–orbit coupling doesn't change the gap in r²SCAN on this structure, and so is taken not to change HSE06's."], "on_the_method": {"known_error": "In our tests on 35 oxides of early transition metals to which it gave over 4 eV, HSE06's gap was always wider than the measured one, mostly an edge of absorption, by 1.0 eV on average."}}, "run_times": {"this_property": ["HSE06 single point with band energies (10 atoms, 4×4×4 k-mesh, bands at 2 k-points): 18 s on 16 vCPUs (AMD EPYC).", "r²SCAN+SOC single point with band energies (10 atoms, 98 k-points, with a search for the band edges over many further k-points): 15 s on 16 vCPUs (AMD EPYC).", "Together these used 8.8 vCPU-minutes.", "Of these, the runs added for a study of the band edges with spin–orbit coupling (methods run: r²SCAN+SOC) used 4.0 vCPU-minutes.", "A calculation may also rest on runs that weren't added for it."]}}